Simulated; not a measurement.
{"formula": "IrAsS", "space_group": "Pca2_1", "property": "large polarons", "method": {"name": "r²SCAN, by Fröhlich's model and Feynman's solution of it, from the band masses, the Born charges and the vibrations at Γ", "program": "dft", "known_error": "In our tests on six simple semiconductors and halides, the electrons' coupling lay within 20% of the value that follows from measurements in five (listed by Devreese, arXiv:cond-mat/0004497) and was half of it in CuCl (whose measured phonon we took from memory), and holes, edges of d or f bands and compounds of Pb, Bi or Po weren't tested."}, "notes": ["Spin–orbit coupling is left out. Where an edge is made of the levels of Ir or As, other than s levels, it can change that carrier's mass severalfold, and the other values change with the mass.", "Masses are in electron masses, at the polar phonons' energy from each band edge, and α is the Fröhlich coupling. The model leaves out short-range forces, which can trap a carrier whatever its α.", "Here k is in the reciprocal vectors of the cell that is given.", "The remaining notes are on the crystal's structure and ground state.", "The gap in r²SCAN is typically 20 to 30% too narrow, by our tests."], "values": {"electron_frohlich_coupling": 0.216, "electron_polaron_binding_meV": 7.2, "electron_polaron_mass_m_e": 0.66, "hole_frohlich_coupling": null, "hole_polaron_binding_meV": null, "hole_polaron_mass_m_e": null, "mean_longitudinal_polar_phonon_meV": 33}, "structure": {"cell": {"a": 5.811, "b": 5.815, "c": 5.807}, "sites": [["Ir", "4a", 0.0015, 0.2459, 0], ["As", "4a", 0.1167, 0.6336, 0.1162], ["S", "4a", 0.1129, 0.1355, 0.3871]], "relaxed_in": "r²SCAN", "starting_structure": "a calculated one from the Open Quantum Materials Database"}, "ground_state": {"method": "r²SCAN", "program": "dft", "energy_above_hull_meV_per_atom": 0, "magnetic_order": "none"}, "notes_on_the_results": {"notes": ["ε∞ is 13.68 and ε₀ is 16.7, and 1/ε∞ − 1/ε₀, as a mean over directions, is 0.0133. The longitudinal polar modes that screen most lie between 28 and 38 meV.", "Electrons, at Γ: the conductivity mass is 0.64, and α uses ⟨√m⟩² = 0.64. Summed over the polar modes, α is 0.22, and with a mean phonon of 33 meV the length √(ħ/2mω) is 13.4 Å. The polaron is bound by 7.2 meV, and its mass is 0.66.", "Holes, at a point near k = (0.4, 0.4, 0): the conductivity mass is 0.64, and α uses ⟨√m⟩² = 0.66. Summed over the polar modes, α is 0.22, and with a mean phonon of 33 meV the length √(ħ/2mω) is 13.2 Å. The polaron is bound by 7.3 meV, and its mass is 0.66. None of these numbers for the holes counts as a value, since in r²SCAN another valley at a point near k = (0.41, 0, 0.42), or a flat stretch of the band, lies within 0.05 eV of their edge, and the model leaves that out."]}, "run_times": {"this_property": ["r²SCAN DFPT Γ-point phonons, permittivity and Born charges with their ground state (12 atoms, 96 k-points, further k-points of its own for the field's response): 63 s on 16 vCPUs (AMD EPYC).", "r²SCAN single point with band energies, 4 runs (12 atoms, 54 k-points): from 12 s (bands at 15 k-points) to 26 s (bands at 56 k-points) on 4 vCPUs (AMD EPYC), summing to 64 s.", "r²SCAN single point with band energies (12 atoms, 54 k-points, bands at 196 k-points): 17 s on 16 vCPUs (AMD EPYC).", "Together these used 26 vCPU-minutes."]}}